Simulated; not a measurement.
{"formula": "VAlB4", "space_group": "P6/mmm", "property": "electric field gradients and quadrupole couplings", "method": {"name": "r²SCAN", "program": "dft", "known_error": "In our tests on 74 crystals, none a known magnet or with a U, 83 quadrupole couplings lay typically 10% from the measured ones, but small ones can be far off, and in four salts with nearly degenerate d orbitals Fe's Mössbauer splittings were mostly 1.6 to 3 times too large."}, "notes": ["The gradients are for atoms at rest. Vzz is the tensor's principal value of largest size. A coupling is the size of eQVzz/h, for the isotope's tabulated quadrupole moment Q (Stone, IAEA, INDC(NDS)-0833, 2021).", "The gradients are those of the magnetic state, whose order, uneven filling of the orbitals or slight distortion can give a site a gradient or an asymmetry that the structure's symmetry forbids. Where it makes a site's atoms differ, the largest is given. An NQR line leaves out the hyperfine field of that order, which would split it."], "caution": "Some of these results are doubtful; see the notes after them.", "values": {"sites": {"V": {"Vzz_1e21_V_per_m2": -0.87, "asymmetry": 0.54, "isotope": "51V", "quadrupole_coupling_size_MHz": 1.09, "highest_NQR_line_MHz": 0.227}, "Al": {"Vzz_1e21_V_per_m2": 0.85, "asymmetry": 0.03, "Vzz_axis": "along c", "isotope": "27Al", "quadrupole_coupling_size_MHz": 3.01, "highest_NQR_line_MHz": 0.903}, "B": {"Vzz_1e21_V_per_m2": 0.73, "asymmetry": 0.0, "isotope": "11B", "quadrupole_coupling_size_MHz": 0.72, "highest_NQR_line_MHz": 0.36}}}, "structure": {"cell": {"a": 2.951, "c": 6.489}, "sites": [["V", "1a", 0, 0, 0], ["Al", "1b", 0, 0, 0.5], ["B", "4h", "1/3", "2/3", 0.2484]], "relaxed_in": "r²SCAN", "starting_structure": "a calculated one from the Open Quantum Materials Database"}, "ground_state": {"method": "r²SCAN", "program": "dft", "energy_above_hull_meV_per_atom": 39, "magnetic_order": "antiferromagnetic"}, "notes_on_the_results": {"notes": ["By Löwdin's projections, Al's p orbital along the axis of Vzz holds 0.41 electrons, and the two across it 0.50 each on average. These counts move charge from anions to cations, so they compare only between sites with like neighbours, and to about 0.03 electron. In our tests an imbalance of under 0.2 electron followed the gradient poorly.", "At V and B, a coarser mesh of k-points may change the gradient by up to a quarter, or by 0.04 × 10²¹ V/m² where it is small.", "The remaining notes are on the crystal's structure and ground state.", "Another structure of this formula, one from Alexandria in space group Immm, lies 17 meV per atom below the crystal.", "Only some starts reach its moments, and DFT often gives such a metal moments that the real one lacks, so this one's may not be real."]}, "run_times": {"this_property": ["r²SCAN single point with electric field gradients, 2 runs (12 atoms, spin-polarised): 9 s (960 k-points) and 15 s (1,875 k-points) on 16 vCPUs (AMD EPYC).", "r²SCAN single point (12 atoms, 1,500 k-points, spin-polarised): 11 s on 16 vCPUs (AMD EPYC).", "Together these used 9.3 vCPU-minutes."]}}